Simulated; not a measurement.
{"formula": "Rb2SnTe2", "space_group": "Cmc2_1", "property": "electric field gradients and quadrupole couplings", "method": {"name": "r²SCAN+rVV10", "program": "dft", "known_error": "In our tests on 74 crystals, 83 quadrupole couplings of various elements lay typically 10% from the measured ones, and within 25% four times in five, though small ones can be far off."}, "notes": ["The gradients are for atoms at rest. Vzz is the tensor's principal value of largest size. A coupling is the size of eQVzz/h, for the isotope's tabulated quadrupole moment Q (Stone, IAEA, INDC(NDS)-0833, 2021). A site's number counts its element's sites in the structure's order.", "Spin–orbit coupling is left out, which can move the gradients at and beside Sn and Te. In our tests it moved some heavy elements' by next to nothing, and Bi's in Bi₂Se₃ by over half.", "The remaining notes are on the crystal's structure and ground state.", "The gap in r²SCAN+rVV10 is typically 20 to 30% too narrow, by our tests.", "With spin–orbit coupling a gap in r²SCAN+rVV10 is usually too narrow, so it needn't be nearer the real one than the gap without."], "structure": {"cell": {"a": 4.583, "b": 23.863, "c": 7.58}, "sites": [["Rb", "4a", 0, 0.0281, 0], ["Rb", "4a", 0, 0.1965, 0.2495], ["Sn", "4a", 0, 0.3957, 0.1872], ["Te", "4a", 0, 0.1817, 0.7396], ["Te", "4a", 0, 0.4178, 0.8236]], "relaxed_in": "r²SCAN+rVV10", "starting_structure": "a calculated one from the Alexandria database"}, "values": {"sites": {"Rb1": {"Vzz_1e21_V_per_m2": 5.1, "asymmetry": 0.21, "Vzz_axis": "at 71° to its shortest bond (to Te)", "isotope": "87Rb", "quadrupole_coupling_size_MHz": 16.5, "highest_NQR_line_MHz": 8.3}, "Rb2": {"Vzz_1e21_V_per_m2": -1.93, "asymmetry": 0.13, "Vzz_axis": "at 42° to its shortest bond (to Te)", "isotope": "87Rb", "quadrupole_coupling_size_MHz": 6.22, "highest_NQR_line_MHz": 3.12}, "Sn": {"Vzz_1e21_V_per_m2": -15.9, "asymmetry": 0.23}, "Te1": {"Vzz_1e21_V_per_m2": -34.8, "asymmetry": 0.61}, "Te2": {"Vzz_1e21_V_per_m2": 36.7, "asymmetry": 0.28}}}, "ground_state": {"method": "r²SCAN+rVV10", "program": "dft", "energy_above_hull_meV_per_atom": 61, "magnetic_order": "none"}, "run_times": {"this_property": ["r²SCAN+rVV10 single point with electric field gradients (10 atoms, 135 k-points): 58 s on 4 vCPUs (Intel Xeon)."]}}